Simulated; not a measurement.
{"formula": "AuIn2", "space_group": "Fm-3m", "property": "the elastic constants, and the bulk, shear and Young's moduli", "method": {"name": "small strains, starting from the crystal as relaxed in revTPSS", "program": "VASP 6.6.1", "run_in": "revTPSS", "as_run": ["VASP strained the relaxed crystal, in revTPSS."], "in_general": "The cell is strained slightly along each independent direction, its atoms are relaxed, and the elastic constants are read from the stresses, in the ground state's own method and magnetic order. The moduli are Hill's means for a dense polycrystal at 0 K. They say how a perfect crystal gives at first, and nothing of when it yields or breaks. Our DFT code, VASP or ABINIT gives the forces and stresses, and our own scripts fit the constants to them. Outside our DFT code they also relax the atoms, and they correct VASP's stress for its cutoff."}, "notes": ["VASP strained the relaxed crystal, in revTPSS."], "structure": {"cell": {"a": 6.522}, "sites": [["Au", "4a", 0, 0, 0], ["In", "8c", 0.25, 0.25, 0.25]], "relaxed_in": "revTPSS", "starting_structure": "a measured one from the Crystallography Open Database"}, "values": {"bulk_modulus_in_GPa": 72, "shear_modulus_in_GPa": 22, "Young's_modulus_in_GPa": 59}, "notes_on_the_results": {"notes": ["Elastic constants in GPa (atoms relaxed under strains of about 2%): C₁₁ = 95.6, C₁₂ = 59.8, C₄₄ = 24.4.", "A polycrystal, by Hill's mean: bulk modulus 71.7 GPa, shear modulus 21.6 GPa, Young's modulus 58.8 GPa, Poisson's ratio 0.36."]}, "run_times": {"this_calculation": ["The learned potential PET-OMat, finite-difference Hessian to precondition DFT's relaxation, 2 runs (3 atoms): 16 s each on 4 vCPUs (AMD EPYC).", "VASP, revTPSS relaxation in a fixed cell for the elastic constants, 2 runs (3 atoms, 16×16×16 k-mesh, 3 steps): 13 to 14 min each on 16 vCPUs (AMD EPYC).", "Together these used 7.3 vCPU-hours."]}}